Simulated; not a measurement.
{"material": "Mo(110) on Sr-ended SrMoO₃(001) (cubic perovskite structure)", "family": "metal films on metallic oxides", "design": {"metal": "Mo(110)", "substrate": "SrMoO3(001):Sr"}, "interface": "Mo(110) on Sr-ended SrMoO₃(001) (cubic perovskite structure)", "metal_structure": "bcc", "model": "A clean film on a clean face, at 0 K. It is strained to a common cell with at least six of its atoms to a layer, and never to a smaller one or a multiple of that, even where the two lattices match, so it usually meets the face at many different sites. The work of adhesion is the work to part them, or twice the metal's surface energy if that is less. The contact angle follows from it by the Young–Dupré equation.", "method": "r²SCAN+rVV10 with PAW at 450 eV, in the DFT code. The learned potential PET-MAD searched for the face's reconstruction and the film's placing, and DFT relaxed the lowest that it found, with the ceramic's lower half held and the film's outer layers rigid. There is no dipole correction. Each material's crystal and surface energy, and an insulator's band edges, were calculated once beforehand, and aren't among this design's timed runs.", "check_against_measurements": {"summary": "No measurement of wetting was found for these crystals, so the values are unchecked. On insulating oxides and halides, the same method's changes were 0.73 J/m² off, against 0.84 for predicting none.", "properties": {}}, "warnings": ["This face's ending names its highest atoms, or an ionic crystal's highest cation, which needn't make up its whole outer plane."], "caution": "Some of these results are doubtful; see the notes after them.", "work_of_adhesion_J_per_m2": 1.29, "work_to_part_J_per_m2": 1.29, "work_to_part_before_sides_relax_J_per_m2": 2.18, "work_to_part_by_PET_MAD_J_per_m2": 0.96, "given_back_as_sides_relax_J_per_m2": {"film": 0.7, "ceramic": 0.19}, "contact_angle_degrees": 128, "metal_surface_energy_J_per_m2": 3.37, "ceramic_surface_energy_mean_of_both_faces_J_per_m2": 1.56, "first_layer_above_highest_ceramic_atom_angstrom": 2.4, "first_layer_to_nearest_ceramic_atom": {"Mo–Sr": {"least_angstrom": 3.02, "mean_angstrom": 3.25, "film_atoms": 9, "film_atoms_near_the_least": 7, "near_means_within_angstrom": 0.35}, "Mo–O": {"least_angstrom": 2.06, "mean_angstrom": 2.94, "film_atoms": 9, "film_atoms_near_the_least": 3, "near_means_within_angstrom": 0.35}, "Mo–Mo": {"least_angstrom": 4.12, "mean_angstrom": 4.76, "film_atoms": 9, "film_atoms_near_the_least": 3, "near_means_within_angstrom": 0.35}}, "in_the_top_angstrom_of_a_cell_of_the_bare_face": "1 O and 1 Sr", "area_angstrom2": 62.8, "film_principal_strains": [0.0288, -0.03], "angle_as_laid_between_film_shortest_in_plane_bond_and_face_shortest_repeat_degrees": 0.0, "k_mesh": [3, 3, 1], "crystals": ["SrMoO₃ is indexed in Pm-3m, with a = 3.961 Å, as DFT relaxed it. It started from the Materials Project's entry mp-18747, which PET-MAD relaxed first."], "structure_relaxed_by_PET_MAD": {"cell_angstrom": [[7.922, 0.0, 0.0], [0.0, 7.922, 0.0], [0.0, 0.0, 30.102]], "elements": ["Sr", "Sr", "Sr", "Sr", "O", "O", "O", "O", "Mo", "Mo", "Mo", "Mo", "O", "O", "O", "O", "O", "O", "O", "O", "Sr", "Sr", "Sr", "Sr", "O", "O", "O", "O", "Mo", "Mo", "Mo", "Mo", "O", "O", "O", "O", "O", "O", "O", "O", "Sr", "Sr", "Sr", "Sr", "O", "O", "O", "O", "Mo", "Mo", "Mo", "Mo", "O", "O", "O", "O", "O", "O", "O", "O", "Mo", "Mo", "Mo", "Mo", "Mo", "Mo", "Mo", "Mo", "Mo", "Mo", "Mo", "Mo", "Mo", "Mo", "Mo", "Mo", "Mo", "Mo", "Mo", "Mo", "Mo", "Mo", "Mo", "Mo", "Mo", "Mo", "Mo", "Mo", "Mo", "Mo", "Mo", "Mo", "Mo", "Mo", "Mo", "Mo"], "positions_angstrom": [[1.954, 5.979, 15.085], [2.08, 1.953, 15.019], [5.792, 5.99, 15.19], [5.986, 1.959, 15.165], [8.134, 0.275, 15.473], [8.153, 3.662, 15.485], [3.828, -0.134, 15.318], [3.686, 4.064, 15.481], [7.932, 7.941, 13.431], [7.924, 3.946, 13.46], [3.97, 7.917, 13.373], [3.949, 3.974, 13.423], [1.987, 7.925, 13.25], [1.974, 3.966, 13.274], [5.953, 7.927, 13.488], [5.936, 3.973, 13.563], [-0.03, 5.943, 13.549], [-0.003, 1.984, 13.272], [3.96, 5.941, 13.312], [4.01, 1.984, 13.401], [1.958, 5.931, 11.35], [1.974, 1.985, 11.339], [5.95, 5.929, 11.358], [5.949, 1.99, 11.354], [-0.055, -0.064, 11.424], [-0.072, 4.036, 11.434], [4.015, 0.028, 11.386], [4.028, 3.94, 11.42], [0.0, 0.0, 9.437], [0.0, 3.961, 9.437], [3.961, 0.0, 9.437], [3.961, 3.961, 9.437], [1.98, 0.0, 9.437], [1.98, 3.961, 9.437], [5.941, 0.0, 9.437], [5.941, 3.961, 9.437], [0.0, 5.941, 9.437], [0.0, 1.98, 9.437], [3.961, 5.941, 9.437], [3.961, 1.98, 9.437], [1.981, 5.941, 7.331], [1.981, 1.98, 7.331], [5.942, 5.941, 7.331], [5.942, 1.98, 7.331], [0.001, 7.921, 7.475], [0.001, 3.96, 7.475], [3.962, 7.921, 7.475], [3.962, 3.96, 7.475], [0.0, 7.922, 5.55], [0.0, 3.961, 5.55], [3.961, 7.922, 5.55], [3.961, 3.961, 5.55], [1.981, 7.921, 5.5], [1.981, 3.96, 5.5], [5.942, 7.921, 5.5], [5.942, 3.96, 5.5], [0.0, 5.941, 5.501], [0.0, 1.98, 5.501], [3.961, 5.941, 5.501], [3.961, 1.98, 5.501], [11.153, 6.799, 17.951], [8.54, 5.93, 18.06], [13.8, 4.989, 18.149], [11.136, 9.428, 18.018], [8.341, 8.446, 17.496], [13.794, 7.717, 18.122], [11.348, 4.11, 17.497], [8.351, 11.351, 17.47], [13.825, 10.338, 18.161], [12.397, 5.88, 20.124], [9.811, 5.004, 20.08], [7.21, 4.178, 20.191], [12.433, 8.552, 20.178], [9.826, 7.688, 20.115], [7.205, 6.858, 20.148], [12.427, 11.187, 20.176], [9.813, 10.32, 19.988], [7.242, 9.488, 20.127], [11.142, 6.8, 22.379], [8.501, 5.92, 22.379], [13.783, 5.04, 22.379], [11.142, 9.441, 22.379], [8.501, 8.561, 22.379], [13.783, 7.68, 22.379], [11.142, 4.16, 22.379], [8.501, 11.201, 22.379], [13.783, 10.321, 22.379], [12.462, 5.92, 24.602], [9.822, 5.04, 24.602], [7.181, 4.16, 24.602], [12.462, 8.561, 24.602], [9.822, 7.68, 24.602], [7.181, 6.8, 24.602], [12.462, 11.201, 24.602], [9.822, 10.321, 24.602], [7.181, 9.441, 24.602]]}, "structure_relaxed_by_DFT": {"cell_angstrom": [[7.922, 0.0, 0.0], [0.0, 7.922, 0.0], [0.0, 0.0, 30.102]], "elements": ["Sr", "Sr", "Sr", "Sr", "O", "O", "O", "O", "Mo", "Mo", "Mo", "Mo", "O", "O", "O", "O", "O", "O", "O", "O", "Sr", "Sr", "Sr", "Sr", "O", "O", "O", "O", "Mo", "Mo", "Mo", "Mo", "O", "O", "O", "O", "O", "O", "O", "O", "Sr", "Sr", "Sr", "Sr", "O", "O", "O", "O", "Mo", "Mo", "Mo", "Mo", "O", "O", "O", "O", "O", "O", "O", "O", "Mo", "Mo", "Mo", "Mo", "Mo", "Mo", "Mo", "Mo", "Mo", "Mo", "Mo", "Mo", "Mo", "Mo", "Mo", "Mo", "Mo", "Mo", "Mo", "Mo", "Mo", "Mo", "Mo", "Mo", "Mo", "Mo", "Mo", "Mo", "Mo", "Mo", "Mo", "Mo", "Mo", "Mo", "Mo", "Mo"], "positions_angstrom": [[1.949, 5.99, 15.083], [2.099, 1.961, 15.032], [5.774, 5.962, 15.165], [6.031, 1.93, 15.144], [8.15, 0.287, 15.468], [8.172, 3.651, 15.468], [3.852, -0.182, 15.321], [3.654, 4.104, 15.468], [7.939, 7.926, 13.4], [7.925, 3.942, 13.441], [3.982, 7.912, 13.362], [3.957, 3.967, 13.4], [1.999, 7.921, 13.234], [1.978, 3.959, 13.226], [5.954, 7.911, 13.435], [5.941, 3.959, 13.532], [-0.029, 5.936, 13.524], [-0.001, 1.976, 13.232], [3.966, 5.94, 13.259], [4.015, 1.972, 13.399], [1.969, 5.929, 11.366], [1.979, 1.988, 11.359], [5.954, 5.932, 11.373], [5.952, 1.99, 11.369], [-0.044, -0.071, 11.393], [-0.073, 4.03, 11.406], [4.015, 0.034, 11.366], [4.033, 3.924, 11.391], [0.0, 0.0, 9.437], [0.0, 3.961, 9.437], [3.961, 0.0, 9.437], [3.961, 3.961, 9.437], [1.98, 0.0, 9.437], [1.98, 3.961, 9.437], [5.941, 0.0, 9.437], [5.941, 3.961, 9.437], [0.0, 5.941, 9.437], [0.0, 1.98, 9.437], [3.961, 5.941, 9.437], [3.961, 1.98, 9.437], [1.981, 5.941, 7.331], [1.981, 1.98, 7.331], [5.942, 5.941, 7.331], [5.942, 1.98, 7.331], [0.001, 7.921, 7.475], [0.001, 3.96, 7.475], [3.962, 7.921, 7.475], [3.962, 3.96, 7.475], [0.0, 7.922, 5.55], [0.0, 3.961, 5.55], [3.961, 7.922, 5.55], [3.961, 3.961, 5.55], [1.981, 7.921, 5.5], [1.981, 3.96, 5.5], [5.942, 7.921, 5.5], [5.942, 3.96, 5.5], [0.0, 5.941, 5.501], [0.0, 1.98, 5.501], [3.961, 5.941, 5.501], [3.961, 1.98, 5.501], [11.16, 6.818, 17.936], [8.497, 5.955, 18.06], [13.789, 5.03, 18.098], [11.17, 9.428, 18.018], [8.355, 8.473, 17.516], [13.778, 7.713, 18.085], [11.326, 4.127, 17.513], [8.339, 11.341, 17.508], [13.784, 10.352, 18.113], [12.411, 5.908, 20.124], [9.81, 5.034, 20.078], [7.173, 4.182, 20.168], [12.444, 8.563, 20.158], [9.82, 7.699, 20.115], [7.191, 6.854, 20.144], [12.432, 11.209, 20.161], [9.8, 10.334, 19.997], [7.222, 9.484, 20.116], [11.132, 6.816, 22.354], [8.492, 5.936, 22.354], [13.773, 5.055, 22.354], [11.132, 9.456, 22.354], [8.492, 8.576, 22.354], [13.773, 7.696, 22.354], [11.132, 4.175, 22.354], [8.492, 11.217, 22.354], [13.773, 10.337, 22.354], [12.452, 5.936, 24.577], [9.812, 5.055, 24.577], [7.171, 4.175, 24.577], [12.452, 8.576, 24.577], [9.812, 7.696, 24.577], [7.171, 6.816, 24.577], [12.452, 11.217, 24.577], [9.812, 10.336, 24.577], [7.171, 9.456, 24.577]]}, "notes_on_the_results": {"known_limit": "There is no Hubbard U, and no spin unless the metal is a magnet, so the oxide's metal ions at the cut face may be poorly described. "}, "run_times": ["search of a film's placings with PET-MAD (96 atoms): 81 s on 16 vCPUs (AMD EPYC).", "r²SCAN+rVV10 relaxation of a slab, 5 runs (36 to 96 atoms): 27 to 285 s each on 16 vCPUs (AMD EPYC, Intel Xeon)."]}